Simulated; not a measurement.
{"formula": "LiAlO2", "space_group": "P4_12_12", "property": "sound speeds, the Debye temperature, and rough estimates of the thermal conductivity", "method": {"name": "Christoffel's equation for sound, starting from the crystal as relaxed in AM05", "program": "VASP 6.6.1", "run_in": "AM05", "by_quantity": ["Debye temperature, longitudinal speed of sound, transverse speed of sound: AM05, from the elastic constants"], "in_general": "The elastic constants, from strained cells in the ground state's own method, give the speeds and the Debye temperature. Cahill's model gives the conductivity of a glass, and Slack's formula a rough one for the crystal, with no scattering calculated and the anharmonicity guessed from Poisson's ratio. In our test on 51 measured crystals, with r²SCAN's elastic constants, Slack's was typically off by a factor of 2.6, either way. The ground state's own program gives the stresses. Our own scripts fit the elastic constants to them, and apply the published formulas."}, "values": {"longitudinal_sound_speed_of_a_polycrystal_in_km/s": 7.88, "shear_sound_speed_of_a_polycrystal_in_km/s": 4.44, "Debye_mean_of_the_sound_speeds_in_km/s": 4.92, "highest_sound_speed_in_any_direction_in_km/s": 8.25, "lowest_sound_speed_in_any_direction_in_km/s": 3.66, "acoustic_impedance_of_a_polycrystal_in_MRayl": 20.4, "Debye_temperature_from_the_elastic_constants_in_K": 667, "least_lattice_thermal_conductivity_at_300_K_by_Cahill's_model_in_W/(m_K)": 1.45, "lattice_thermal_conductivity_at_300_K_by_Slack's_formula_in_W/(m_K)": 7.1}, "structure": {"cell": {"a": 5.193, "c": 6.279}, "sites": [["Li", "4a", 0.1861, 0.1861, 0], ["Al", "4a", 0.8237, 0.8237, 0], ["O", "8b", 0.1633, 0.7918, 0.9784]], "relaxed_in": "AM05", "starting_structure": "a measured one from the Crystallography Open Database"}, "notes_on_the_results": {"notes": ["Sound, from the elastic constants by VASP's AM05: in a polycrystal 7.88 km/s lengthwise and 4.44 in shear, from a bulk modulus of 92.6 GPa, a shear modulus of 51.0 GPa and a density of 2.59 g/cm³. Its acoustic impedance is 20.4 MRayl.", "The three waves' speeds in km/s are 7.24, 4.91 and 4.81 along a; 8.05, 4.81 and 4.81 along c. Over all directions they range from 3.66 to 8.25.", "Debye temperature: 667 K, from a mean speed of 4.92 km/s, which is over the single crystal's directions and weights the slowest waves most.", "Cahill's model gives 1.45 W/(m K) at 300 K for the conductivity that its lattice would have as a glass, which is roughly the least that it could have.", "Slack's formula gives 7.1 W/(m K) at 300 K, for 16 atoms in the primitive cell and a Grüneisen parameter of 1.59, which is only guessed from Poisson's ratio, 0.27. No scattering of phonons was calculated."]}, "run_times": {"this_calculation": ["The learned potential PET-OMat, finite-difference Hessian to precondition DFT's relaxation, 5 runs (16 atoms): 7 to 12 s each on 4 vCPUs (Intel Xeon), summing to 51 s.", "VASP, AM05 relaxation in a fixed cell for the elastic constants, 5 runs (16 atoms, 96 k-points): from 22 s (2 steps) to 2.7 min (3 steps) on 32 vCPUs, summing to 6.3 min.", "Together these used 3.4 vCPU-hours."]}}